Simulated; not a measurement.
{"formula": "Mg3V2O8", "space_group": "R-3m", "property": "Seebeck coefficient against doping and temperature", "of": {"carriers": "electrons"}, "method": {"name": "Boltzmann equation at a constant relaxation time, on HSE06's bands with spin–orbit coupling, as our own script fitted them to its levels and r²SCAN's", "program": "The DFT code and BoltzTraP2 26.3.1", "known_error": "In our only tests with gaps over 1 eV in r²SCAN, on three oxides and TiCoSb, whose gaps reach 2.2 eV, it fell short of all 14 measured coefficients, typically by a third."}, "notes": ["BoltzTraP2 interpolated the bands from 176 k-points that symmetry leaves distinct, and misses further points near the edges by about 1 meV.", "Each mass is that of one parabolic band with as many electrons and the same conductivity or Seebeck coefficient.", "The values without an axis are for grains of all orientations side by side.", "While one sign of carrier conducts, the coefficient depends on how the relaxation time changes with energy, and not on its length. The second set of values has scattering in proportion to the density of states, which in doped crystals missed measurements by more, nearly always falling short, and sometimes had the wrong sign.", "Doping only moves the Fermi level in the static crystal's bands, which is crude at 10²¹ per cm³. Phonon drag and polarons are left out, and whether the crystal can be so doped or so heated isn't calculated.", "The remaining notes are on the crystal's structure and ground state.", "In our tests on thirteen oxides of pentavalent V, the gap in r²SCAN was from 13% narrower than the measured one to 30% wider, and more often wider."], "caution": "Some of these results are doubtful; see the notes after them.", "values": {"net_doping_per_cm3": [1e+18, 1e+19, 1e+20, 1e+21], "seebeck_coefficient_microvolt_per_K": {"300 K": [-822, -624, -426, -228], "600 K": [-875, -676, -478, -279], "900 K": [-899, -701, -502, -303]}, "seebeck_coefficient_with_scattering_by_density_of_states_microvolt_per_K": {"300 K": [-793, -594, -397, -205], "600 K": [-869, -671, -473, -276], "900 K": [-900, -702, -504, -305]}, "seebeck_coefficient_by_axis_microvolt_per_K": {"a": {"300 K": [-817, -619, -421, -223], "600 K": [-873, -675, -476, -278], "900 K": [-901, -703, -504, -306]}, "c": {"300 K": [-829, -630, -432, -235], "600 K": [-876, -678, -479, -280], "900 K": [-897, -699, -500, -301]}}, "conductivity_over_relaxation_time_1e18_per_ohm_m_s": {"300 K": [0.004, 0.04, 0.39, 3.7], "600 K": [0.0028, 0.028, 0.28, 2.7], "900 K": [0.0022, 0.022, 0.22, 2.1]}, "conductivity_over_relaxation_time_by_axis_1e18_per_ohm_m_s": {"a": {"300 K": [0.0033, 0.033, 0.33, 3.1], "600 K": [0.0022, 0.022, 0.22, 2.1], "900 K": [0.0018, 0.018, 0.18, 1.7]}, "c": {"300 K": [0.0053, 0.053, 0.53, 5.1], "600 K": [0.0039, 0.038, 0.38, 3.7], "900 K": [0.003, 0.03, 0.3, 2.9]}}, "fermi_level_above_the_conduction_band_bottom_eV": {"300 K": [-0.19, -0.13, -0.08, -0.01], "600 K": [-0.44, -0.32, -0.2, -0.08], "900 K": [-0.69, -0.52, -0.34, -0.15]}, "conductivity_mass_in_electron_masses": {"300 K": [7.1, 7.1, 7.2, 7.5], "600 K": [10, 10, 10, 11], "900 K": [13, 13, 13, 13]}, "seebeck_mass_in_electron_masses": {"300 K": [13, 13, 13, 12], "600 K": [9.6, 9.6, 9.5, 9.3], "900 K": [7.7, 7.7, 7.7, 7.5]}, "highest_power_factor_over_relaxation_time_1e10_W_per_m_K2_s": {"300 K": 20, "600 K": 21, "900 K": 20}, "doping_at_that_power_factor_per_cm3": {"300 K": 1e+21, "600 K": 1e+21, "900 K": 1e+21}, "seebeck_coefficient_at_that_power_factor_microvolt_per_K": {"300 K": -228, "600 K": -279, "900 K": -303}, "gap_of_these_bands_eV": 4.97}, "structure": {"cell": {"a": 5.992, "c": 13.728}, "sites": [["Mg", "9d", 0.5, 0, 0.5], ["V", "6c", 0, 0, 0.3759], ["O", "6c", 0, 0, 0.2445], ["O", "18h", 0.154, 0.846, 0.5824]], "relaxed_in": "r²SCAN", "starting_structure": "a calculated one from the Materials Project"}, "ground_state": {"method": "r²SCAN", "program": "dft", "energy_above_hull_meV_per_atom": 19, "magnetic_order": "none"}, "notes_on_the_results": {"notes": ["The electrons are so heavy that they may hop rather than move in bands, which the calculation assumes.", "The bands are r²SCAN's, corrected by a fit to HSE06's own levels at 40 k-points. Near the edges the fit misses a point that is left out of it by about 1 meV, on average.", "The bands have a gap of 4.97 eV, against a gap of 3.72 eV in r²SCAN with spin–orbit coupling.", "Within 0.3 eV of their bottom, the conduction bands have minima at a point near k = (0, 0.29, 0.5) (6 valleys), at Γ (one valley, 0.03 eV higher), at the zone-boundary point k = (0, 0.5, 1) (3 valleys, 0.15 eV higher) and at a point near k = (0.29, 0.36, 0.06) (3 valleys, 0.27 eV higher). Here k is in the reciprocal axes of the conventional cell. Valleys with a barrier of under 15 meV between them count as one.", "The highest power factor is sought among the dopings of 10¹⁷ to 10²¹ per cm³ that give the coefficient the carriers' own sign, and leave the Fermi level within 0.5 eV of the gap. At 300, 600 and 900 K it is still rising at one of those limits.", "The remaining notes are on the crystal's structure and ground state.", "The crystal lies 19 meV per atom above another structure of this formula, one from the Materials Project in space group Cmce."]}, "run_times": {"this_property": ["r²SCAN+SOC single point with band energies, 3 runs (13 atoms, 4×4×4 k-mesh): from 12 s (bands at 44 k-points) to 19 s (bands at 84 k-points) on 16 vCPUs (AMD EPYC), summing to 46 s.", "r²SCAN+SOC single point with band energies, 2 runs (13 atoms, 4×4×4 k-mesh): 11 s (bands at 4 k-points) and 12 s (bands at 6 k-points) on 4 vCPUs (AMD EPYC).", "Gaussian-process model of a hybrid's correction to the bands, 3 runs: 1 to 2 s each on 4 vCPUs (AMD EPYC), summing to 4 s.", "HSE06+SOC single point with band energies, 2 runs (13 atoms, 3×3×3 k-mesh, light settings): 93 s (bands at 15 k-points) and 97 s (bands at 19 k-points) on 16 vCPUs (AMD EPYC).", "BoltzTraP2, band interpolation and Boltzmann transport (13 atoms, 15 bands, 176 irreducible k-points): 7 s on 4 vCPUs (AMD EPYC).", "BoltzTraP2, band interpolation and search for valleys (13 atoms, 15 bands, 176 irreducible k-points): 3 s on 4 vCPUs (AMD EPYC).", "Together these used 65 vCPU-minutes."]}}